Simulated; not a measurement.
{"material": "PbSn₀.₅Ti₀.₅O₃/Ba₀.₅Pb₀.₅TiO₃ on Ba₀.₅Pb₀.₅TiO₃(001)", "family": "junctions of perovskite oxides", "design": {"substrate": "Ba0.5Pb0.5TiO3", "face": "001", "first": "PbSn0.5Ti0.5O3", "second": "Ba0.5Pb0.5TiO3"}, "junction": "PbSn₀.₅Ti₀.₅O₃/Ba₀.₅Pb₀.₅TiO₃ on Ba₀.₅Pb₀.₅TiO₃(001)", "structure": "perovskite", "substrate": "Ba₀.₅Pb₀.₅TiO₃", "face": "(001)", "method": {"program": "dft", "version": "0.2.0 for most permittivities and relaxations of superlattices", "settings": "PAW at 520 eV. Each layer is relaxed in r²SCAN as a strained bulk crystal. Its band edges are those of a dielectric-dependent hybrid, which is PBE0 with its share of exact exchange set once to the inverse of the layer's electronic permittivity in r²SCAN. r²SCAN adds the shifts from a finer k-mesh and from spin–orbit coupling. The potentials at the atoms of an r²SCAN superlattice line up the two layers, whose middles are held while the interfaces relax, and the barriers are the mean of its two interfaces'."}, "check_against_measurements": {"summary": "The barrier for holes was compared with five measured junctions (Schafranek et al., 2011; Treske et al., 2015; Baniecki et al., 2017; Kim et al., 2019; Hoffmann et al., 2026), which are too few for a verdict. Two of the five are photoemission values that their authors think 0.3 and 0.4 eV too small, and two more junctions were left out since laboratories disagree. Its mean error was 0.58 eV in a value, more than the measured values' mean size of 0.34 eV, and 0.43 eV in a change between two junctions, which beats predicting no change (0.73 eV) only through one of the five. Two barriers calculated as 1.1 eV were measured as 0.16 and 0.30 eV, and one calculated as −0.54 eV as 0.15 eV. HSE06, which hadn't been chosen beforehand, did better on the same five, with 0.37 eV in a value and 0.16 eV in a change. The barrier for electrons did worse than predicting no change, with a mean error of 1.2 eV on six junctions, whose values were derived from valence offsets and gaps, or from tunnelling fits that their authors call underestimates (Kim et al., 2017 and 2019; Cho et al., 2021). Alloys and the gaps are unchecked.", "properties": {"barrier for holes": {"bar": "missed, with too few cases, an error in a change of 0.43 eV, against a bar of 0.35 and 0.73 for predicting no change, and an error in a value of 0.58 eV, against a bar of 0.17", "least_change_taken_as_resolved": "0.75 eV"}}, "failed": {"barrier for electrons": "an error in a change of 0.83 eV, against a bar of 0.13 and 0.27 for predicting no change"}}, "warnings": "An alloy is one small ordered cell, the interfaces are undoped, and the atoms don't vibrate. Whether a layer could be grown, or would relax its strain, separate or take another structure, is untested. Each bulk layer keeps a centre of inversion, so a ferroelectric is calculated unpolarised. The superlattice's free planes can polarise. In five junctions with a titanate, barring their moves in the plane changed the r²SCAN line-up by up to 0.05 eV. Relaxed in the DFT code's r²SCAN, eleven alloys' lattice constants lay from 0.1% below to 0.8% above the interpolated ones, so an alloy's strains can be out by that much. Two B cations in equal amounts are in rock-salt order, whose gap may be far from a random alloy's. The layers share an AO plane at one interface and a BO₂ plane at the other, and the barriers are the mean of the two. Those planes leave no charge even where the cations' valences differ, so any electron gas is left out.", "definitions": "The barrier for electrons is the second layer's conduction edge less the first's, and that for holes is the first's valence edge less the second's. Of the four methods, the last is the result, and the only one that the check against measurements speaks of. The substrate only sets the lattice in the plane. Strain is positive under tension, against a lattice that in an alloy is interpolated linearly between calculated ones.", "barriers_from_the_first_layer_into_the_second_eV": {"r²SCAN": {"electrons": -0.825, "holes": -0.034}, "HSE06": {"electrons": -0.669, "holes": -0.066}, "dielectric-dependent hybrid": {"electrons": -0.716, "holes": -0.088}, "that hybrid with spin–orbit coupling": {"electrons": -0.548, "holes": -0.106}}, "calculated_alignment": "straddling (type I)", "layers": [{"material": "PbSn₀.₅Ti₀.₅O₃", "is_an_ordered_model_of_an_alloy": true, "strains_along_the_cell_vectors_in_the_plane_percent": [-0.99, -0.99], "principal_strains_in_the_plane_percent": [-0.99, -0.99], "strain_along_the_growth_percent": 1.16, "mean_bonds_A": {"Sn–O": 2.058, "Ti–O": 1.967}, "mean_B_O_B_angles_degrees": {"in the plane": 163.6, "across the plane": 169.6}, "electronic_permittivity_r2scan": 6.36, "share_of_exact_exchange": 0.157, "orbitals_of_the_edges_r2scan": {"valence": {"O 2p": 0.71, "Pb 6s": 0.277}, "conduction": {"O 2s": 0.198, "O 2p": 0.039, "Sn 5s": 0.115, "Ti 4s": 0.005, "Ti 3d": 0.372, "Pb 6p": 0.269}}, "gap_eV": {"r²SCAN": 2.706, "HSE06": 3.383, "dielectric-dependent hybrid": 3.39, "that hybrid with spin–orbit coupling": 3.208}, "structure_before_relaxing_A": {"symbols": ["O", "O", "O", "O", "O", "O", "O", "O", "O", "O", "O", "O", "Sn", "Ti", "Ti", "Sn", "Pb", "Pb", "Pb", "Pb"], "cell": [[5.606, 0.0, 0.0], [0.0, 5.606, 0.0], [0.0, 0.0, 8.054895]], "positions": [[1.26135, 1.54165, -0.201379], [4.06435, 1.26135, 0.201379], [1.54165, 4.34465, -0.201379], [4.34465, 4.06435, 0.201379], [0.28029, 0.0, 2.013724], [2.52271, 2.803, 2.013724], [1.54165, 1.26135, 4.228827], [4.34465, 1.54165, 3.826068], [1.26135, 4.06435, 4.228827], [4.06435, 4.34465, 3.826068], [-0.28029, 0.0, 6.041171], [3.08329, 2.803, 6.041171], [0.0, 0.0, 0.0], [2.803, 2.803, 0.0], [0.0, 0.0, 4.027448], [2.803, 2.803, 4.027448], [2.803, 0.0, 2.013724], [0.0, 2.803, 2.013724], [2.803, 0.0, 6.041171], [0.0, 2.803, 6.041171]]}, "structure_after_relaxing_A": {"symbols": ["O", "O", "O", "O", "O", "O", "O", "O", "O", "O", "O", "O", "Sn", "Ti", "Ti", "Sn", "Pb", "Pb", "Pb", "Pb"], "cell": [[5.606, 0.0, 0.0], [0.0, 5.606, 0.0], [-0.001256, -0.055504, 8.100163]], "positions": [[1.240244, 1.571617, 8.081662], [3.985524, 1.251681, 0.142291], [1.619219, 4.298815, 7.957873], [4.3645, 3.978879, 0.018501], [0.136638, -0.137723, 2.066972], [2.665734, 2.912971, 1.98311], [1.560872, 1.148127, 4.068583], [4.422848, 1.523567, 3.907791], [1.181896, 4.026929, 4.192372], [4.043872, 4.402369, 4.03158], [5.468106, 0.08222, 6.033192], [2.939009, 2.637525, 6.117053], [-0.0, 0.0, -0.0], [2.803, 2.803, -0.0], [-0.000628, -0.027752, 4.050082], [2.802372, 2.775248, 4.050082], [2.773998, -0.049612, 2.04051], [0.028374, 2.82486, 2.009572], [2.830746, -0.005892, 6.059653], [-0.02963, 2.725636, 6.090592]]}}, {"material": "Ba₀.₅Pb₀.₅TiO₃", "is_an_ordered_model_of_an_alloy": true, "strains_along_the_cell_vectors_in_the_plane_percent": [0.0, 0.0], "principal_strains_in_the_plane_percent": [0.0, 0.0], "strain_along_the_growth_percent": 0.01, "mean_bonds_A": {"Ti–O": 1.982}, "mean_B_O_B_angles_degrees": {"in the plane": 179.4, "across the plane": 179.9}, "electronic_permittivity_r2scan": 6.74, "share_of_exact_exchange": 0.148, "orbitals_of_the_edges_r2scan": {"valence": {"O 2p": 0.748, "Pb 6s": 0.251}, "conduction": {"Ti 3d": 0.998}}, "gap_eV": {"r²SCAN": 1.847, "HSE06": 2.648, "dielectric-dependent hybrid": 2.587, "that hybrid with spin–orbit coupling": 2.553}, "structure_before_relaxing_A": {"symbols": ["O", "O", "O", "O", "O", "O", "O", "O", "O", "O", "O", "O", "Ti", "Ti", "Ti", "Ti", "Ba", "Pb", "Ba", "Pb"], "cell": [[5.606, 0.0, 0.0], [0.0, 5.606, 0.0], [0.0, 0.0, 7.929]], "positions": [[1.26135, 1.54165, -0.198202], [4.06435, 1.26135, 0.198202], [1.54165, 4.34465, -0.198202], [4.34465, 4.06435, 0.198202], [0.280332, 0.0, 1.98225], [2.522668, 2.803, 1.98225], [1.26135, 1.54165, 4.162702], [4.06435, 1.26135, 3.766298], [1.54165, 4.34465, 4.162702], [4.34465, 4.06435, 3.766298], [-0.280332, 0.0, 5.94675], [3.083332, 2.803, 5.94675], [0.0, 0.0, 0.0], [2.803, 2.803, 0.0], [0.0, 0.0, 3.9645], [2.803, 2.803, 3.9645], [2.803, 0.0, 1.98225], [0.0, 2.803, 1.98225], [2.803, 0.0, 5.94675], [0.0, 2.803, 5.94675]]}, "structure_after_relaxing_A": {"symbols": ["O", "O", "O", "O", "O", "O", "O", "O", "O", "O", "O", "O", "Ti", "Ti", "Ti", "Ti", "Ba", "Pb", "Ba", "Pb"], "cell": [[5.606, 0.0, 0.0], [0.0, 5.606, 0.0], [0.0, 0.0, 7.929415]], "positions": [[1.393772, 1.409474, 7.927775], [4.212473, 1.409285, 0.001633], [1.393527, 4.196715, 7.927782], [4.212228, 4.196526, 0.00164], [0.00207, -0.000208, 1.982354], [2.800122, 2.803339, 1.982354], [1.393772, 1.409474, 3.966347], [4.212473, 1.409285, 3.963074], [1.393527, 4.196715, 3.96634], [4.212228, 4.196526, 3.963067], [5.60393, 0.000208, 5.947061], [2.805878, 2.802661, 5.947061], [-0.0, -0.0, 0.0], [2.803, 2.803, 0.0], [-0.0, -0.0, 3.964707], [2.803, 2.803, 3.964707], [2.803211, 1.5e-05, 1.982354], [0.0004, 2.803032, 1.982354], [2.802789, -1.5e-05, 5.947061], [-0.0004, 2.802968, 5.947061]]}}], "superlattice": {"thicknesses_A": {"Ba₀.₅Pb₀.₅TiO₃": 21.8, "PbSn₀.₅Ti₀.₅O₃": 26.3}, "atoms_held": [1, 3, 6, 8, 11, 14, 17, 20, 23, 26, 29, 31, 34, 36, 39, 42, 45, 48, 51, 53, 56, 59, 63, 66, 70, 73, 76, 79, 82, 85, 89, 92, 95, 98, 102, 105, 108, 111, 115, 118], "structure_before_relaxing_A": {"symbols": ["O", "O", "O", "O", "O", "O", "O", "O", "O", "O", "O", "O", "O", "O", "O", "O", "O", "O", "O", "O", "O", "O", "O", "O", "O", "O", "O", "O", "O", "O", "O", "O", "O", "Ti", "Ti", "Ti", "Ti", "Ti", "Ti", "Ti", "Ti", "Ti", "Ti", "Ti", "Ba", "Ba", "Ba", "Pb", "Pb", "Pb", "Ba", "Ba", "Pb", "Pb", "Pb", "O", "O", "O", "O", "O", "O", "O", "O", "O", "O", "O", "O", "O", "O", "O", "O", "O", "O", "O", "O", "O", "O", "O", "O", "O", "O", "O", "O", "O", "O", "O", "O", "O", "O", "O", "O", "O", "O", "O", "Sn", "Sn", "Sn", "Ti", "Ti", "Ti", "Ti", "Ti", "Ti", "Ti", "Sn", "Sn", "Sn", "Pb", "Pb", "Pb", "Pb", "Pb", "Pb", "Pb", "Pb", "Pb", "Pb", "Pb", "Pb", "Pb"], "cell": [[5.606, 0.0, 0.0], [0.0, 5.606, 0.0], [-0.004082, -0.180388, 48.131421]], "positions": [[1.38969, 1.229086, 48.129781], [1.393772, 1.409474, 7.927775], [1.393772, 1.409474, 15.85719], [4.212473, 1.409285, 7.931048], [4.212473, 1.409285, 15.860463], [1.389445, 4.016327, 48.129788], [1.393527, 4.196715, 7.927782], [1.393527, 4.196715, 15.857197], [4.212228, 4.196526, 7.931055], [4.212228, 4.196526, 15.86047], [0.00207, -0.000208, 1.982354], [0.00207, -0.000208, 9.911769], [0.00207, -0.000208, 17.841184], [2.800122, 2.803339, 1.982354], [2.800122, 2.803339, 9.911769], [2.800122, 2.803339, 17.841184], [1.393772, 1.409474, 3.966347], [1.393772, 1.409474, 11.895762], [1.393772, 1.409474, 19.825177], [4.212473, 1.409285, 3.963074], [4.212473, 1.409285, 11.892489], [4.212473, 1.409285, 19.821904], [1.393527, 4.196715, 3.96634], [1.393527, 4.196715, 11.895755], [1.393527, 4.196715, 19.82517], [4.212228, 4.196526, 3.963067], [4.212228, 4.196526, 11.892482], [4.212228, 4.196526, 19.821897], [5.60393, 0.000208, 5.947061], [5.60393, 0.000208, 13.876476], [2.805878, 2.802661, 5.947061], [2.805878, 2.802661, 13.876476], [2.805878, 2.802661, 21.805891], [-0.0, -0.0, 0.0], [-0.0, -0.0, 7.929415], [-0.0, -0.0, 15.85883], [2.803, 2.803, 7.929415], [2.803, 2.803, 15.85883], [-0.0, -0.0, 3.964707], [-0.0, -0.0, 11.894122], [-0.0, -0.0, 19.823537], [2.803, 2.803, 3.964707], [2.803, 2.803, 11.894122], [2.803, 2.803, 19.823537], [2.803211, 1.5e-05, 1.982354], [2.803211, 1.5e-05, 9.911769], [2.803211, 1.5e-05, 17.841184], [0.0004, 2.803032, 1.982354], [0.0004, 2.803032, 9.911769], [0.0004, 2.803032, 17.841184], [2.802789, -1.5e-05, 5.947061], [2.802789, -1.5e-05, 13.876476], [-0.0004, 2.802968, 5.947061], [-0.0004, 2.802968, 13.876476], [-0.0004, 2.802968, 21.805891], [1.241186, 1.613245, 23.812431], [1.23993, 1.557741, 31.912594], [1.238674, 1.502237, 40.012757], [3.98521, 1.237805, 23.973223], [3.983954, 1.182301, 32.073386], [3.982698, 1.126797, 40.173549], [3.985524, 1.251681, 0.142291], [1.620161, 4.340443, 23.688642], [1.618905, 4.284939, 31.788805], [1.617649, 4.229435, 39.888968], [4.364186, 3.965003, 23.849433], [4.36293, 3.909499, 31.949596], [4.361674, 3.853995, 40.049759], [4.3645, 3.978879, 0.018501], [0.136324, 5.454401, 25.897904], [0.135068, 5.398897, 33.998067], [0.133812, 5.343393, 42.09823], [2.66542, 2.899095, 25.814042], [2.664164, 2.843591, 33.914205], [2.662908, 2.788087, 42.014368], [1.560558, 1.134251, 27.899515], [1.559302, 1.078747, 35.999678], [1.558046, 1.023243, 44.099841], [4.422534, 1.509691, 27.738723], [4.421278, 1.454187, 35.838886], [4.420022, 1.398683, 43.939049], [1.181582, 4.013053, 28.023304], [1.180326, 3.957549, 36.123467], [1.17907, 3.902045, 44.22363], [4.043558, 4.388493, 27.862512], [4.042302, 4.332989, 35.962675], [4.041046, 4.277485, 44.062838], [5.469048, 0.123848, 21.763961], [5.467792, 0.068344, 29.864124], [5.466536, 0.01284, 37.964287], [5.46528, -0.042664, 46.06445], [2.938695, 2.623649, 29.947985], [2.937439, 2.568145, 38.048148], [2.936183, 2.512641, 46.148311], [-0.000314, -0.013876, 23.830932], [-0.00157, -0.06938, 31.931095], [-0.002826, -0.124884, 40.031258], [2.802686, 2.789124, 23.830932], [2.80143, 2.73362, 31.931095], [2.800174, 2.678116, 40.031258], [2.803, 2.803, -0.0], [-0.000942, -0.041628, 27.881014], [-0.002198, -0.097132, 35.981177], [-0.003454, -0.152636, 44.08134], [2.802058, 2.761372, 27.881014], [2.800802, 2.705868, 35.981177], [2.799546, 2.650364, 44.08134], [2.773684, -0.063488, 25.871442], [2.772428, -0.118992, 33.971605], [2.771172, 5.431504, 42.071768], [0.02806, 2.810984, 25.840504], [0.026804, 2.75548, 33.940667], [0.025548, 2.699976, 42.04083], [2.831688, 0.035736, 21.790422], [2.830432, -0.019768, 29.890585], [2.829176, -0.075272, 37.990748], [2.82792, -0.130776, 46.090911], [5.576056, 2.71176, 29.921524], [5.5748, 2.656256, 38.021687], [5.573544, 2.600752, 46.12185]]}, "structure_after_relaxing_A": {"symbols": ["O", "O", "O", "O", "O", "O", "O", "O", "O", "O", "O", "O", "O", "O", "O", "O", "O", "O", "O", "O", "O", "O", "O", "O", "O", "O", "O", "O", "O", "O", "O", "O", "O", "Ti", "Ti", "Ti", "Ti", "Ti", "Ti", "Ti", "Ti", "Ti", "Ti", "Ti", "Ba", "Ba", "Ba", "Pb", "Pb", "Pb", "Ba", "Ba", "Pb", "Pb", "Pb", "O", "O", "O", "O", "O", "O", "O", "O", "O", "O", "O", "O", "O", "O", "O", "O", "O", "O", "O", "O", "O", "O", "O", "O", "O", "O", "O", "O", "O", "O", "O", "O", "O", "O", "O", "O", "O", "O", "O", "Sn", "Sn", "Sn", "Ti", "Ti", "Ti", "Ti", "Ti", "Ti", "Ti", "Sn", "Sn", "Sn", "Pb", "Pb", "Pb", "Pb", "Pb", "Pb", "Pb", "Pb", "Pb", "Pb", "Pb", "Pb", "Pb"], "cell": [[5.606, 0.0, 0.0], [0.0, 5.606, 0.0], [-0.004082, -0.180388, 48.131421]], "positions": [[1.403413, 1.149294, 48.08413], [1.393772, 1.409474, 7.927775], [1.387683, 1.46659, 15.865508], [4.212473, 1.409285, 7.931048], [4.196705, 1.458535, 15.869729], [1.389562, 3.945578, 48.074992], [1.393527, 4.196715, 7.927782], [1.386276, 4.254834, 15.851217], [4.212228, 4.196526, 7.931055], [4.207953, 4.251319, 15.861404], [0.009755, -0.11596, 1.967851], [0.00207, -0.000208, 9.911769], [0.010248, 0.098049, 17.85474], [2.782202, 2.798169, 1.955982], [2.800122, 2.803339, 9.911769], [2.764185, 2.825517, 17.843323], [1.397655, 1.347658, 3.960315], [1.393772, 1.409474, 11.895762], [1.381051, 1.496695, 19.826578], [4.207624, 1.349254, 3.951696], [4.212473, 1.409285, 11.892489], [4.202442, 1.472043, 19.792427], [1.397664, 4.13178, 3.954902], [1.393527, 4.196715, 11.895755], [1.403475, 4.285462, 19.88283], [4.201016, 4.13623, 3.944608], [4.212228, 4.196526, 11.892482], [4.196939, 4.263348, 19.850122], [5.602795, -0.086931, 5.938959], [5.60393, 0.000208, 13.876476], [2.803951, 2.805511, 5.94634], [2.805878, 2.802661, 13.876476], [2.791976, 2.845182, 21.82252], [-0.012113, 0.154778, -0.06232], [0.0, -0.0, 7.929415], [0.006669, -0.120251, 15.85236], [2.803, 2.803, 7.929415], [2.819907, 2.721715, 15.879276], [-0.000879, 0.144567, 3.945056], [0.0, 0.0, 11.894122], [0.000821, -0.132747, 19.83569], [2.804069, 2.89144, 3.953744], [2.803, 2.803, 11.894122], [2.841553, 2.690965, 19.850469], [2.800412, 0.052891, 1.952329], [2.803211, 1.5e-05, 9.911769], [2.809336, -0.051385, 17.860216], [0.017591, 3.044824, 1.980102], [0.0004, 2.803032, 9.911769], [0.065892, 2.581941, 17.827098], [2.803294, 0.031611, 5.946238], [2.802789, -1.5e-05, 13.876476], [0.004894, 2.955005, 5.955929], [-0.0004, 2.802968, 13.876476], [0.102833, 2.629965, 21.756466], [1.232129, 1.632394, 23.823656], [1.23993, 1.557741, 31.912594], [1.230715, 1.50662, 40.00933], [4.000465, 1.285559, 23.918224], [3.983954, 1.182301, 32.073386], [3.962459, 1.103661, 40.155421], [4.200848, 1.340152, -0.009174], [1.607483, 4.368609, 23.755676], [1.618905, 4.284939, 31.788805], [1.6211, 4.231075, 39.918733], [4.291741, 4.034396, 23.837521], [4.36293, 3.909499, 31.949596], [4.368237, 3.84313, 40.056851], [4.212355, 4.137889, -0.019087], [0.101701, 5.492084, 25.905297], [0.135068, 5.398897, 33.998067], [0.131133, 5.344738, 42.102841], [2.663778, 2.898267, 25.820634], [2.664164, 2.843591, 33.914205], [2.683912, 2.73781, 42.019006], [1.569227, 1.125344, 27.903868], [1.559302, 1.078747, 35.999678], [1.574839, 0.992793, 44.108357], [4.445087, 1.530412, 27.766443], [4.421278, 1.454187, 35.838886], [4.403904, 1.34552, 44.011984], [1.173988, 4.001477, 27.9935], [1.180326, 3.957549, 36.123467], [1.18064, 3.866596, 44.170812], [4.033705, 4.398486, 27.866123], [4.042302, 4.332989, 35.962675], [4.088958, 4.22736, 44.071752], [5.565081, 0.146559, 21.781446], [5.479806, 0.051626, 29.865005], [5.466536, 0.01284, 37.964287], [5.592268, -0.228898, 46.111749], [2.93139, 2.631161, 29.949499], [2.937439, 2.568145, 38.048148], [2.827034, 2.493108, 46.147902], [-0.003636, -0.013008, 23.842648], [-0.00157, -0.06938, 31.931095], [-0.005664, -0.121894, 40.03337], [2.825676, 2.754646, 23.827333], [2.80143, 2.73362, 31.931095], [2.803921, 2.668343, 40.034758], [2.817721, 2.908131, -0.014207], [-0.004801, -0.031419, 27.885691], [-0.002198, -0.097132, 35.981177], [-0.018814, -0.127676, 44.092311], [2.807834, 2.755196, 27.884493], [2.800802, 2.705868, 35.981177], [2.8067, 2.649796, 44.086887], [2.772901, -0.117793, 25.856024], [2.772428, -0.118992, 33.971605], [2.758639, 5.437178, 42.068649], [0.06203, 2.810975, 25.855775], [0.026804, 2.75548, 33.940667], [0.039313, 2.747068, 42.07023], [2.809695, -0.228446, 21.828135], [2.825277, -0.021876, 29.895599], [2.829176, -0.075272, 37.990748], [2.746496, -0.000516, 46.126902], [5.580626, 2.723491, 29.920824], [5.5748, 2.656256, 38.021687], [5.632608, 2.864178, 46.161572]]}}, "run_times": ["r²SCAN relaxation of a strained layer in the DFT code, 4 runs (20 atoms): 27 to 76 s each on 16 vCPUs (AMD EPYC, Intel Xeon).", "r²SCAN bands and permittivity of a strained layer in the DFT code, 2 runs (20 atoms): 68 to 242 s each on 16 vCPUs (AMD EPYC, Intel Xeon).", "r²SCAN, HSE06, dielectric-dependent hybrid and spin–orbit levels of a strained layer in the DFT code, 2 runs (20 atoms): 173 to 197 s each on 16 vCPUs (AMD EPYC).", "r²SCAN relaxation of the superlattice (120 atoms): 413 s on 16 vCPUs (Intel Xeon)."]}